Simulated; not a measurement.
{"fragment": "NH2NH", "formula": "H3N2", "covered_by": "(Cp)*, 3 in the cell, or 1.7 a nm²", "abbreviations": {"Cp": "cyclopentadienyl, C5H5"}, "face": "Rh(211)", "about": "Part of a network of reactions for the thermal atomic layer deposition of Rh on itself. The slab was cut from the crystal at rev-vdW-DF2's lattice (a = 3.811 Å), and is 8.4 Å thick, with its lowest 50% of atoms held. It has (111) terraces three atoms wide, between (100) steps. In rev-vdW-DF2's tests of this slab with Cl, CO and an adatom, a finer k-mesh than the energies' moved an energy of adsorption by up to 0.02 eV (1.3%), a wider cell (where the site was the same) by 0.006 eV (0.4%), and more held layers by 0.03 eV (1.7%), where the percentages are of those energies' mean size. The clean slab has no moment in rev-vdW-DF2, but r²SCAN+rVV10 has a magnetic state that is 2 meV an atom lower, which isn't used.", "method": "Plane-wave PAW DFT in our DFT code. rev-vdW-DF2 made the structures and vibrations, from starts that learned potentials proposed, and r²SCAN+rVV10, optB88-vdW and RPBE are single points on those structures. optB88-vdW is close kin to rev-vdW-DF2, so their agreement shows little. RPBE has no dispersion, so it binds large fragments too weakly, to the slab and to each other. A star marks what is adsorbed. Energies are electronic, with no zero-point energy unless they say so. PET-MAD ran with D3 dispersion. The slab is Rh120, with its lowest 60 atoms held, in a cell of 1.78 nm² by 25 Å, with a dipole correction. Its k-mesh is 2×2 shifted for structures and 2×2 shifted for energies, which are extrapolated from a Gaussian smearing of 0.2 eV. Each energy had a search for lower electronic states. rev-vdW-DF2's also tested for a magnet, and the other methods have spin only where it found one. In a bond or a structure the slab's atoms are marked (s) and the layer's (l), and z is from the slab's highest atom under the layer alone. Atoms count as bonded within 1.22 times the sum of their covalent radii plus 0.1 Å, and hollows of different stacking aren't told apart. Wavenumbers are with the slab held still, so by the reduced mass the stretch of a bond to one of its atoms is too low, by up to about half where that atom is much the lighter. The layer is held still too, so the stretch of a heavy atom's bond to one of its light atoms can be several times too low. The layer's copies are spectators, and whatever the equation names is added to them. Every structure has that same count, which stay whole on the slab but are arranged anew, and its energy is taken against the layer alone, as its own search arranged it, which needn't be the lowest way. What is added can squeeze the spectators into the rest of a small cell, which can cost more than on a wide face at this coverage. Only a metal atom that is added, bare or in a complex, may bond to spectators, and not if one of its ligands is their like. Any other bond to one counts as another species, and so as another step. Whether such a layer would form, or last at a process's temperature, isn't tested here.", "the_layer_alone_in_rev-vdW-DF2": {"copies_by_their_bonds": {"C to 1 Rh (×5)": 3}}, "known_errors": ["Against 9 binding energies of H, O and small molecules on Ru, Rh and Ir, derived from measurements, the mean absolute error was 0.33 eV (29% of the mean size) in rev-vdW-DF2, 0.49 (43%) in r²SCAN+rVV10, 0.33 (29%) in optB88-vdW and 0.29 (25%) in RPBE. In rev-vdW-DF2, all of them were too strong. RPBE's error is mostly that of NH₃ and two alkanes, which it binds too weakly or not at all. In rev-vdW-DF2, 7 differences between them of over 0.2 eV (0.61 on average) were 25% off, and 100% had the right sign. So rev-vdW-DF2 missed our pass mark (0.2 eV and 25%, with differences under 50% off and 85% right in sign). Trends between faces are barely tested. No measured case had a halogen, a precursor or a large ligand, or was on Mo or a compound.", "That check is of clean faces. Among spectators only two values were checked, water's binding among O on Ru and CO's barrier to burning among O on Rh (with 0.44 of a layer, against the measured 0.5), and the mean absolute error was 0.18 eV (20% of the mean size) in rev-vdW-DF2, 0.33 (37%) in r²SCAN+rVV10, 0.18 (21%) in optB88-vdW and 0.27 (30%) in RPBE. These are too few for a pass.", "A lower arrangement may exist. A fragment that is no step's reactant has seldom had such a start.", "Of 161 random states and tops on covered faces, a search twice as long from another seed found one lower by over 0.1 eV for 29 (18%), by 1.12 eV at most, and only a higher one for 25. It found one for 1 of the 2 that had none.", "In 14 random cases with no spin in the narrower cells, VASP's r²SCAN+rVV10 gave the saddles' heights over their two ends within 0.008 eV of this program's on average (1.0% of their mean size), and 0.04 eV at worst."], "search": "The learned potential PET-MAD relaxed 66 starts, and then 32 changes to the lowest. Some were set aside, as it bonded to a spectator (1 start). Another learned potential relaxed the lowest again. DFT relaxed 4 of the proposed structures.", "reaction": "2 NH3(g) → NH2NH* + 1.5 H2(g)", "its_energy_eV": {"covered": {"rev-vdW-DF2": 0.55, "r²SCAN+rVV10": 0.58, "optB88-vdW": 0.51, "RPBE": 1.38, "range": "0.87 eV, 115% of their mean size (0.07 eV without RPBE)", "signs": "agree"}, "clean": {"rev-vdW-DF2": 0.3, "r²SCAN+rVV10": 0.29, "optB88-vdW": 0.32, "RPBE": 1.3}}, "rise_from_the_clean_face_eV": {"rev-vdW-DF2": 0.25, "r²SCAN+rVV10": 0.29, "optB88-vdW": 0.19, "RPBE": 0.08, "range": "0.21 eV, 104% of their mean size (0.10 eV without RPBE)", "signs": "agree"}, "in_rev-vdW-DF2": {"bonded": "N to 2 Rh", "bonded_on_the_clean_face": "N to 2 Rh; N to 1 Rh", "bonds_to_the_slab_Å": {"N1–Rh(s)": [2.04, 2.05]}, "own_bonds_Å": {"N1–H2": 1.03, "N1–N3": 1.43, "N3–H4": 1.03, "N3–H5": 1.03}, "bader_charge_e": -0.19, "bader_charges_e": {"N1": -0.62, "H2": 0.37, "N3": -0.64, "H4": 0.34, "H5": 0.36}, "work_function_eV": {"the_layer_alone": 4.18, "with_it": 4.03}, "wavenumbers_cm-1": "68 133 241 271 384 450 710 842 1076 1177 1388 1581 3229 3337 3356", "to_the_nearest_spectators_Å": ["N3–H(l) 3.10", "H2–H(l) 3.55", "H4–H(l) 3.70"], "structure_Å": "N1 0.00 0.00 1.49; H2 -0.68 -0.15 2.25; N3 1.26 0.28 2.10; H4 1.59 -0.56 2.60; H5 1.92 0.46 1.33; Rh(s) -0.14 -1.39 0.00; Rh(s) -0.67 1.22 -0.01; H(l) 2.47 3.12 1.81; H(l) -2.67 2.79 2.08; H(l) 3.59 -3.51 1.62"}, "notes": ["Some of the clean face's values are from a cell of another width."], "run_times": ["a search for a fragment's layers with the learned potential PET-MAD (220 atoms): 8,551 s on 16 vCPUs (AMD EPYC).", "anneals by molecular dynamics, and relaxations with a learned potential, and not DFT (150 atoms): 144 s on one shared H100.", "relaxations with a learned potential, and not DFT, 2 runs (150 to 155 atoms): 1 to 2 s each on one shared H100.", "rev-vdW-DF2 relaxation of a slab in our DFT code, 9 runs (150 to 155 atoms): 328 to 1,028 s each on 16 vCPUs (AMD EPYC, Intel Xeon).", "rev-vdW-DF2 single point on a slab in our DFT code, with a search for lower electronic states, 4 runs (150 to 155 atoms): 117 to 1,001 s each on 16 vCPUs (AMD EPYC, Intel Xeon).", "a search for a fragment's poses with the learned potential PET-MAD (125 atoms): 307 s on 16 vCPUs (AMD EPYC).", "a search for a fragment's poses among spectators with the learned potential PET-MAD (155 atoms): 507 s on 16 vCPUs (Intel Xeon).", "r²SCAN+rVV10 single point on a slab in our DFT code, with a search for lower electronic states, 2 runs (150 to 155 atoms): 310 to 335 s each on 16 vCPUs (AMD EPYC).", "optB88-vdW single point on a slab in our DFT code, with a search for lower electronic states, 2 runs (150 to 155 atoms): 177 to 198 s each on 16 vCPUs (AMD EPYC, Intel Xeon).", "RPBE single point on a slab in our DFT code, with a search for lower electronic states, 2 runs (150 to 155 atoms): 78 to 119 s each on 16 vCPUs (AMD EPYC, Intel Xeon).", "rev-vdW-DF2 force constants of an adsorbate by finite differences in our DFT code (155 atoms): 1,397 s on 16 vCPUs (AMD EPYC)."]}